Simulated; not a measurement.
{"material": "KTa₀.₅Nb₀.₅O₃/Ba₀.₅Sr₀.₅HfO₃ on PbSnO₃(001)", "family": "junctions of perovskite oxides", "design": {"substrate": "PbSnO3", "face": "001", "first": "KTa0.5Nb0.5O3", "second": "Ba0.5Sr0.5HfO3"}, "junction": "KTa₀.₅Nb₀.₅O₃/Ba₀.₅Sr₀.₅HfO₃ on PbSnO₃(001)", "structure": "perovskite", "substrate": "PbSnO₃", "face": "(001)", "method": {"program": "dft", "version": "0.2.0 for most permittivities and relaxations of superlattices", "settings": "PAW at 520 eV. Each layer is relaxed in r²SCAN as a strained bulk crystal. Its band edges are those of a dielectric-dependent hybrid, which is PBE0 with its share of exact exchange set once to the inverse of the layer's electronic permittivity in r²SCAN. r²SCAN adds the shifts from a finer k-mesh and from spin–orbit coupling. The potentials at the atoms of an r²SCAN superlattice line up the two layers, whose middles are held while the interfaces relax, and the barriers are the mean of its two interfaces'."}, "check_against_measurements": {"summary": "The barrier for holes was compared with five measured junctions (Schafranek et al., 2011; Treske et al., 2015; Baniecki et al., 2017; Kim et al., 2019; Hoffmann et al., 2026), which are too few for a verdict. Two of the five are photoemission values that their authors think 0.3 and 0.4 eV too small, and two more junctions were left out since laboratories disagree. Its mean error was 0.58 eV in a value, more than the measured values' mean size of 0.34 eV, and 0.43 eV in a change between two junctions, which beats predicting no change (0.73 eV) only through one of the five. Two barriers calculated as 1.1 eV were measured as 0.16 and 0.30 eV, and one calculated as −0.54 eV as 0.15 eV. HSE06, which hadn't been chosen beforehand, did better on the same five, with 0.37 eV in a value and 0.16 eV in a change. The barrier for electrons did worse than predicting no change, with a mean error of 1.2 eV on six junctions, whose values were derived from valence offsets and gaps, or from tunnelling fits that their authors call underestimates (Kim et al., 2017 and 2019; Cho et al., 2021). Alloys and the gaps are unchecked.", "properties": {"barrier for holes": {"bar": "missed, with too few cases, an error in a change of 0.43 eV, against a bar of 0.35 and 0.73 for predicting no change, and an error in a value of 0.58 eV, against a bar of 0.17", "least_change_taken_as_resolved": "0.75 eV"}}, "failed": {"barrier for electrons": "an error in a change of 0.83 eV, against a bar of 0.13 and 0.27 for predicting no change"}}, "warnings": "An alloy is one small ordered cell, the interfaces are undoped, and the atoms don't vibrate. Whether a layer could be grown, or would relax its strain, separate or take another structure, is untested. Each bulk layer keeps a centre of inversion, so a ferroelectric is calculated unpolarised. The superlattice's free planes can polarise. In five junctions with a titanate, barring their moves in the plane changed the r²SCAN line-up by up to 0.05 eV. Relaxed in the DFT code's r²SCAN, eleven alloys' lattice constants lay from 0.1% below to 0.8% above the interpolated ones, so an alloy's strains can be out by that much. Two B cations in equal amounts are in rock-salt order, whose gap may be far from a random alloy's. The layers share an AO plane at one interface and a BO₂ plane at the other, and the barriers are the mean of the two. Those planes leave no charge even where the cations' valences differ, so any electron gas is left out.", "definitions": "The barrier for electrons is the second layer's conduction edge less the first's, and that for holes is the first's valence edge less the second's. Of the four methods, the last is the result, and the only one that the check against measurements speaks of. The substrate only sets the lattice in the plane. Strain is positive under tension, against a lattice that in an alloy is interpolated linearly between calculated ones.", "barriers_from_the_first_layer_into_the_second_eV": {"r²SCAN": {"electrons": 2.17, "holes": 0.21}, "HSE06": {"electrons": 2.249, "holes": 0.228}, "dielectric-dependent hybrid": {"electrons": 2.386, "holes": 0.536}, "that hybrid with spin–orbit coupling": {"electrons": 2.37, "holes": 0.511}}, "calculated_alignment": "straddling (type I)", "layers": [{"material": "KTa₀.₅Nb₀.₅O₃", "is_an_ordered_model_of_an_alloy": true, "strains_along_the_cell_vectors_in_the_plane_percent": [1.98, 1.98], "principal_strains_in_the_plane_percent": [1.98, 1.98], "strain_along_the_growth_percent": -0.69, "mean_bonds_A": {"Ta–O": 2.016, "Nb–O": 2.021}, "mean_B_O_B_angles_degrees": {"in the plane": 180.0, "across the plane": 180.0}, "electronic_permittivity_r2scan": 5.39, "share_of_exact_exchange": 0.185, "orbitals_of_the_edges_r2scan": {"valence": {"O 2p": 1.0}, "conduction": {"O 2p": 0.005, "Ta 5d": 0.414, "Nb 4d": 0.581}}, "gap_eV": {"r²SCAN": 2.103, "HSE06": 3.006, "dielectric-dependent hybrid": 3.199, "that hybrid with spin–orbit coupling": 3.128}, "structure_before_relaxing_A": {"symbols": ["O", "O", "O", "O", "O", "O", "O", "O", "O", "O", "O", "O", "Ta", "Nb", "Nb", "Ta", "K", "K", "K", "K"], "cell": [[5.759, 0.0, 0.0], [0.0, 5.759, 0.0], [0.0, 0.0, 7.892448]], "positions": [[1.295775, 1.583725, -0.197313], [4.175275, 1.295775, 0.197313], [1.583725, 4.463225, -0.197313], [4.463225, 4.175275, 0.197313], [0.287948, 0.0, 1.973112], [2.591552, 2.8795, 1.973112], [1.295775, 1.583725, 4.143537], [4.175275, 1.295775, 3.748911], [1.583725, 4.463225, 4.143537], [4.463225, 4.175275, 3.748911], [-0.287948, 0.0, 5.919336], [3.167448, 2.8795, 5.919336], [0.0, 0.0, 0.0], [2.8795, 2.8795, 0.0], [0.0, 0.0, 3.946224], [2.8795, 2.8795, 3.946224], [2.8795, 0.0, 1.973112], [0.0, 2.8795, 1.973112], [2.8795, 0.0, 5.919336], [0.0, 2.8795, 5.919336]]}, "structure_after_relaxing_A": {"symbols": ["O", "O", "O", "O", "O", "O", "O", "O", "O", "O", "O", "O", "Ta", "Nb", "Nb", "Ta", "K", "K", "K", "K"], "cell": [[5.759, 0.0, 0.0], [0.0, 5.759, 0.0], [-0.000323, 0.0, 7.930768]], "positions": [[1.435816, 1.435973, 7.930944], [4.323045, 1.436111, -0.000144], [1.435632, 4.322889, 7.930912], [4.322861, 4.323027, -0.000176], [-0.000134, -6e-05, 1.985144], [2.879473, 2.87944, 1.98024], [1.443384, 1.443389, 3.96524], [4.315477, 1.443527, 3.96556], [1.443199, 4.315473, 3.965208], [4.315293, 4.315611, 3.965528], [5.758811, 6e-05, 5.945624], [2.879204, 2.87956, 5.950528], [0.0, 0.0, 0.0], [2.8795, 2.8795, 0.0], [-0.000162, 0.0, 3.965384], [2.879338, 2.8795, 3.965384], [2.879584, 0.000156, 1.982609], [-0.000245, 2.879656, 1.982775], [2.879093, -0.000156, 5.948159], [-7.8e-05, 2.879344, 5.947993]]}}, {"material": "Ba₀.₅Sr₀.₅HfO₃", "is_an_ordered_model_of_an_alloy": true, "strains_along_the_cell_vectors_in_the_plane_percent": [-1.45, -1.45], "principal_strains_in_the_plane_percent": [-1.45, -1.45], "strain_along_the_growth_percent": 1.49, "mean_bonds_A": {"Hf–O": 2.075}, "mean_B_O_B_angles_degrees": {"in the plane": 161.3, "across the plane": 180.0}, "electronic_permittivity_r2scan": 4.23, "share_of_exact_exchange": 0.237, "orbitals_of_the_edges_r2scan": {"valence": {"O 2p": 0.995}, "conduction": {"O 2p": 0.019, "Hf 5d": 0.98}}, "gap_eV": {"r²SCAN": 4.483, "HSE06": 5.483, "dielectric-dependent hybrid": 6.121, "that hybrid with spin–orbit coupling": 6.009}, "structure_before_relaxing_A": {"symbols": ["O", "O", "O", "O", "O", "O", "O", "O", "O", "O", "O", "O", "Hf", "Hf", "Hf", "Hf", "Ba", "Sr", "Ba", "Sr"], "cell": [[5.759, 0.0, 0.0], [0.0, 5.759, 0.0], [0.0, 0.0, 8.336969]], "positions": [[1.295775, 1.583725, -0.208441], [4.175275, 1.295775, 0.208441], [1.583725, 4.463225, -0.208441], [4.463225, 4.175275, 0.208441], [0.287927, 0.0, 2.084242], [2.591573, 2.8795, 2.084242], [1.583725, 1.295775, 4.376925], [4.463225, 1.583725, 3.960044], [1.295775, 4.175275, 4.376925], [4.175275, 4.463225, 3.960044], [-0.287927, 0.0, 6.252727], [3.167427, 2.8795, 6.252727], [0.0, 0.0, 0.0], [2.8795, 2.8795, 0.0], [0.0, 0.0, 4.168484], [2.8795, 2.8795, 4.168484], [2.8795, 0.0, 2.084242], [0.0, 2.8795, 2.084242], [2.8795, 0.0, 6.252727], [0.0, 2.8795, 6.252727]]}, "structure_after_relaxing_A": {"symbols": ["O", "O", "O", "O", "O", "O", "O", "O", "O", "O", "O", "O", "Hf", "Hf", "Hf", "Hf", "Ba", "Sr", "Ba", "Sr"], "cell": [[5.759, 0.0, 0.0], [0.0, 5.759, 0.0], [0.0, 0.00032, 8.387447]], "positions": [[1.183284, 1.696545, 8.387236], [4.101613, 1.222116, 1.3e-05], [1.657387, 4.537205, 8.387435], [4.575716, 4.062776, 0.000212], [-0.000208, 8e-05, 2.096862], [2.879176, 2.87958, 2.096862], [1.657387, 1.222276, 4.193736], [4.575716, 1.696385, 4.193512], [1.183284, 4.062936, 4.193935], [4.101613, 4.537044, 4.193711], [5.759208, 0.00024, 6.290585], [2.879824, 2.87974, 6.290585], [-0.0, 0.0, -0.0], [2.8795, 2.8795, -0.0], [-0.0, 0.00016, 4.193724], [2.8795, 2.87966, 4.193724], [2.879317, 8e-05, 2.096862], [6.7e-05, 2.87958, 2.096862], [2.879683, 0.00024, 6.290585], [-6.7e-05, 2.87974, 6.290585]]}}], "superlattice": {"thicknesses_A": {"Ba₀.₅Sr₀.₅HfO₃": 23.1, "KTa₀.₅Nb₀.₅O₃": 25.8}, "atoms_held": [1, 3, 6, 8, 11, 14, 17, 20, 23, 26, 29, 31, 34, 36, 39, 42, 45, 48, 51, 53, 56, 59, 63, 66, 70, 73, 76, 79, 82, 85, 89, 92, 95, 98, 102, 105, 108, 111, 115, 118], "structure_before_relaxing_A": {"symbols": ["O", "O", "O", "O", "O", "O", "O", "O", "O", "O", "O", "O", "O", "O", "O", "O", "O", "O", "O", "O", "O", "O", "O", "O", "O", "O", "O", "O", "O", "O", "O", "O", "O", "Hf", "Hf", "Hf", "Hf", "Hf", "Hf", "Hf", "Hf", "Hf", "Hf", "Hf", "Ba", "Ba", "Ba", "Sr", "Sr", "Sr", "Ba", "Ba", "Sr", "Sr", "Sr", "O", "O", "O", "O", "O", "O", "O", "O", "O", "O", "O", "O", "O", "O", "O", "O", "O", "O", "O", "O", "O", "O", "O", "O", "O", "O", "O", "O", "O", "O", "O", "O", "O", "O", "O", "O", "O", "O", "O", "Ta", "Ta", "Ta", "Nb", "Nb", "Nb", "Nb", "Nb", "Nb", "Nb", "Ta", "Ta", "Ta", "K", "K", "K", "K", "K", "K", "K", "K", "K", "K", "K", "K", "K"], "cell": [[5.759, 0.0, 0.0], [0.0, 5.759, 0.0], [-0.00105, 0.00088, 48.840475]], "positions": [[1.182234, 1.697105, 48.840264], [1.183284, 1.696545, 8.387236], [1.183284, 1.696865, 16.774683], [4.101613, 1.222436, 8.38746], [4.101613, 1.222756, 16.774907], [1.656337, 4.537765, 48.840463], [1.657387, 4.537205, 8.387435], [1.657387, 4.537525, 16.774882], [4.575716, 4.063096, 8.387659], [4.575716, 4.063416, 16.775106], [5.758792, 8e-05, 2.096862], [-0.000208, 0.0004, 10.484309], [-0.000208, 0.00072, 18.871756], [2.879176, 2.87958, 2.096862], [2.879176, 2.8799, 10.484309], [2.879176, 2.88022, 18.871756], [1.657387, 1.222276, 4.193736], [1.657387, 1.222596, 12.581183], [1.657387, 1.222916, 20.96863], [4.575716, 1.696385, 4.193512], [4.575716, 1.696705, 12.580959], [4.575716, 1.697025, 20.968406], [1.183284, 4.062936, 4.193935], [1.183284, 4.063256, 12.581382], [1.183284, 4.063576, 20.968829], [4.101613, 4.537044, 4.193711], [4.101613, 4.537364, 12.581158], [4.101613, 4.537684, 20.968605], [0.000208, 0.00024, 6.290585], [0.000208, 0.00056, 14.678032], [2.879824, 2.87974, 6.290585], [2.879824, 2.88006, 14.678032], [2.879824, 2.88038, 23.065479], [0.0, -0.0, -0.0], [0.0, 0.00032, 8.387447], [0.0, 0.00064, 16.774894], [2.8795, 2.87982, 8.387447], [2.8795, 2.88014, 16.774894], [0.0, 0.00016, 4.193724], [0.0, 0.00048, 12.581171], [0.0, 0.0008, 20.968618], [2.8795, 2.87966, 4.193724], [2.8795, 2.87998, 12.581171], [2.8795, 2.8803, 20.968618], [2.879317, 8e-05, 2.096862], [2.879317, 0.0004, 10.484309], [2.879317, 0.00072, 18.871756], [6.7e-05, 2.87958, 2.096862], [6.7e-05, 2.8799, 10.484309], [6.7e-05, 2.88022, 18.871756], [2.879683, 0.00024, 6.290585], [2.879683, 0.00056, 14.678032], [-6.7e-05, 2.87974, 6.290585], [-6.7e-05, 2.88006, 14.678032], [-6.7e-05, 2.88038, 23.065479], [1.436058, 1.436853, 25.048347], [1.435735, 1.436853, 32.979115], [1.435412, 1.436853, 40.909883], [4.322964, 1.436991, 25.048027], [4.322641, 1.436991, 32.978795], [4.322318, 1.436991, 40.909563], [4.321995, 1.436991, 48.840331], [1.435874, 4.323769, 25.048315], [1.435551, 4.323769, 32.979083], [1.435228, 4.323769, 40.909851], [4.32278, 4.323907, 25.047995], [4.322457, 4.323907, 32.978763], [4.322134, 4.323907, 40.909531], [4.321811, 4.323907, 48.840299], [-0.000215, 0.00082, 27.033315], [-0.000538, 0.00082, 34.964083], [-0.000861, 0.00082, 42.894851], [2.879392, 2.88032, 27.028411], [2.879069, 2.88032, 34.959179], [2.878746, 2.88032, 42.889947], [1.443303, 1.444269, 29.013411], [1.44298, 1.444269, 36.944179], [1.442657, 1.444269, 44.874947], [4.315396, 1.444407, 29.013731], [4.315073, 1.444407, 36.944499], [4.31475, 1.444407, 44.875267], [1.443118, 4.316353, 29.013379], [1.442795, 4.316353, 36.944147], [1.442472, 4.316353, 44.874915], [4.315212, 4.316491, 29.013699], [4.314889, 4.316491, 36.944467], [4.314566, 4.316491, 44.875235], [5.3e-05, 0.00094, 23.063027], [-0.00027, 0.00094, 30.993795], [-0.000593, 0.00094, 38.924563], [-0.000916, 0.00094, 46.855331], [2.879123, 2.88044, 30.998699], [2.8788, 2.88044, 38.929467], [2.878477, 2.88044, 46.860235], [-8.1e-05, 0.00088, 25.048171], [-0.000404, 0.00088, 32.978939], [-0.000727, 0.00088, 40.909707], [2.879419, 2.88038, 25.048171], [2.879096, 2.88038, 32.978939], [2.878773, 2.88038, 40.909707], [2.8795, 2.8795, 0.0], [-0.000243, 0.00088, 29.013555], [-0.000566, 0.00088, 36.944323], [-0.000889, 0.00088, 44.875091], [2.879257, 2.88038, 29.013555], [2.878934, 2.88038, 36.944323], [2.878611, 2.88038, 44.875091], [2.879503, 0.001036, 27.03078], [2.87918, 0.001036, 34.961548], [2.878857, 0.001036, 42.892316], [-0.000326, 2.880536, 27.030946], [-0.000649, 2.880536, 34.961714], [5.758028, 2.880536, 42.892482], [2.879335, 0.000724, 23.065562], [2.879012, 0.000724, 30.99633], [2.878689, 0.000724, 38.927098], [2.878366, 5.759724, 46.857866], [-0.000159, 2.880224, 30.996164], [-0.000482, 2.880224, 38.926932], [-0.000805, 2.880224, 46.8577]]}, "structure_after_relaxing_A": {"symbols": ["O", "O", "O", "O", "O", "O", "O", "O", "O", "O", "O", "O", "O", "O", "O", "O", "O", "O", "O", "O", "O", "O", "O", "O", "O", "O", "O", "O", "O", "O", "O", "O", "O", "Hf", "Hf", "Hf", "Hf", "Hf", "Hf", "Hf", "Hf", "Hf", "Hf", "Hf", "Ba", "Ba", "Ba", "Sr", "Sr", "Sr", "Ba", "Ba", "Sr", "Sr", "Sr", "O", "O", "O", "O", "O", "O", "O", "O", "O", "O", "O", "O", "O", "O", "O", "O", "O", "O", "O", "O", "O", "O", "O", "O", "O", "O", "O", "O", "O", "O", "O", "O", "O", "O", "O", "O", "O", "O", "O", "Ta", "Ta", "Ta", "Nb", "Nb", "Nb", "Nb", "Nb", "Nb", "Nb", "Ta", "Ta", "Ta", "K", "K", "K", "K", "K", "K", "K", "K", "K", "K", "K", "K", "K"], "cell": [[5.759, 0.0, 0.0], [0.0, 5.759, 0.0], [-0.00105, 0.00088, 48.840475]], "positions": [[1.438783, 1.512741, 48.975166], [1.183284, 1.696545, 8.387236], [1.17998, 1.698043, 16.784261], [4.101613, 1.222436, 8.38746], [4.096661, 1.218003, 16.792614], [1.483579, 4.297609, 48.980072], [1.657387, 4.537205, 8.387435], [1.663109, 4.542871, 16.777853], [4.575716, 4.063096, 8.387659], [4.578374, 4.058188, 16.766567], [5.75414, 0.019686, 2.110172], [-0.000208, 0.0004, 10.484309], [-0.003001, -0.028379, 18.880003], [2.886087, 2.875683, 2.079114], [2.879176, 2.8799, 10.484309], [2.879143, 2.897834, 18.880033], [1.655661, 1.227806, 4.195942], [1.657387, 1.222596, 12.581183], [1.598327, 1.274719, 20.942783], [4.572629, 1.696987, 4.197511], [4.575716, 1.696705, 12.580959], [4.542078, 1.667584, 20.950983], [1.187672, 4.066865, 4.178758], [1.183284, 4.063256, 12.581382], [1.196163, 4.078472, 20.993334], [4.10371, 4.53474, 4.193235], [4.101613, 4.537364, 12.581158], [4.157362, 4.47241, 20.987579], [0.001804, -0.004071, 6.29109], [0.000208, 0.00056, 14.678032], [2.874636, 2.883636, 6.285334], [2.879824, 2.88006, 14.678032], [2.942982, 2.863764, 23.105797], [0.0005, -0.009929, 0.029468], [0.0, 0.00032, 8.387447], [-0.000509, -0.002112, 16.781094], [2.8795, 2.87982, 8.387447], [2.877937, 2.880847, 16.778734], [-8.4e-05, 0.001455, 4.197102], [0.0, 0.00048, 12.581171], [-0.007077, 0.00119, 20.966118], [2.880303, 2.880096, 4.194368], [2.8795, 2.87998, 12.581171], [2.86103, 2.878474, 20.958444], [2.878405, -0.003039, 2.08285], [2.879317, 0.0004, 10.484309], [2.879621, 1.4e-05, 18.907654], [-0.000673, 2.870729, 2.084514], [6.7e-05, 2.8799, 10.484309], [-0.009672, 2.885319, 18.893588], [2.880063, 0.001229, 6.289979], [2.879683, 0.00056, 14.678032], [0.002821, 2.882385, 6.289624], [-6.7e-05, 2.88006, 14.678032], [-0.112612, 2.896671, 22.96096], [1.42705, 1.483999, 25.019482], [1.435735, 1.436853, 32.979115], [1.460825, 1.469191, 40.908687], [4.355268, 1.435637, 25.02721], [4.322641, 1.436991, 32.978795], [4.297297, 1.468913, 40.908345], [4.265405, 1.461395, 48.963491], [1.442576, 4.292863, 25.006084], [1.435551, 4.323769, 32.979083], [1.415928, 4.350587, 40.91287], [4.37371, 4.314367, 25.005607], [4.322457, 4.323907, 32.978763], [4.341399, 4.35024, 40.912566], [4.320604, 4.24861, 48.97936], [0.038579, -0.002338, 27.025833], [-0.000538, 0.00082, 34.964083], [-0.001195, 0.048463, 42.884163], [2.918886, 2.886768, 27.024126], [2.879069, 2.88032, 34.959179], [2.879459, 2.913798, 42.896495], [1.468924, 1.467484, 29.006966], [1.44298, 1.444269, 36.944179], [1.470208, 1.47045, 44.877049], [4.342023, 1.419902, 29.005845], [4.315073, 1.444407, 36.944499], [4.28785, 1.471076, 44.878245], [1.468451, 4.295279, 29.010686], [1.442795, 4.316353, 36.944147], [1.421912, 4.335009, 44.870614], [4.341944, 4.34372, 29.00886], [4.314889, 4.316491, 36.944467], [4.333902, 4.335717, 44.872088], [0.026657, 0.022213, 23.095979], [0.01676, 0.002516, 30.991298], [-0.000593, 0.00094, 38.924563], [0.000634, 0.030348, 46.810896], [2.90576, 2.88024, 30.993362], [2.8788, 2.88044, 38.929467], [2.87645, 2.907708, 46.886089], [-0.144998, 0.007037, 25.03058], [-0.000404, 0.00088, 32.978939], [-0.001039, -0.154807, 40.920106], [2.723125, 2.881904, 25.02892], [2.879096, 2.88038, 32.978939], [2.878929, 2.719938, 40.907925], [2.880215, 2.871242, 0.013157], [-0.166771, 0.00155, 29.008193], [-0.000566, 0.00088, 36.944323], [-0.00091, -0.171182, 44.883288], [2.721239, 2.881374, 29.006609], [2.878934, 2.88038, 36.944323], [2.878658, 2.725445, 44.861587], [2.792162, 0.002047, 27.028062], [2.87918, 0.001036, 34.961548], [2.878367, -0.083145, 42.890273], [-0.083219, 2.883071, 27.042045], [-0.000649, 2.880536, 34.961714], [5.758078, 2.792456, 42.892004], [2.829157, -0.003062, 23.014341], [2.833414, 0.00152, 31.009346], [2.878689, 0.000724, 38.927098], [2.879493, 5.715623, 46.855305], [-0.038977, 2.880792, 31.010174], [-0.000482, 2.880224, 38.926932], [-0.00165, 2.822818, 46.863502]]}}, "run_times": ["r²SCAN relaxation of a strained layer in the DFT code, 4 runs (20 atoms): 31 to 65 s each on 16 vCPUs (AMD EPYC).", "r²SCAN bands and permittivity of a strained layer in the DFT code, 2 runs (20 atoms): 94 to 109 s each on 16 vCPUs (AMD EPYC, Intel Xeon).", "r²SCAN, HSE06, dielectric-dependent hybrid and spin–orbit levels of a strained layer in the DFT code, 2 runs (20 atoms): 193 to 302 s each on 16 vCPUs (Intel Xeon).", "r²SCAN relaxation of the superlattice (120 atoms): 361 s on 16 vCPUs (Intel Xeon)."]}